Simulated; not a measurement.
{"formula": "CaLaFeVO6", "space_group": "Pc", "property": "refractive index and optical absorption", "method": {"name": "r²SCAN+U by independent particles, moved to HSE06's gap, without excitons, local fields, phonons or spin–orbit coupling", "program": "dft", "known_error": "We have no test on magnets, and in our tests on 54 other crystals with direct gaps over 1.2 eV, it missed the refractive index measured below the gap by 3% on average."}, "notes": ["HSE06 can hold up moments and open a false gap in a compound that is really a metal, as many with one d electron or a mixed valence are.", "The onsets share the error of HSE06's gap. In our tests on 44 magnetic insulators of 3d metals, HSE06 missed the measured gap, mostly an edge of absorption, by 0.7 eV on average, and was usually too wide.", "Coordinates of k are in the reciprocal axes of the conventional cell.", "The remaining notes are on the crystal's structure and ground state.", "In our tests on oxides, the gap in r²SCAN with a U missed measured ones by 0.5 eV on average, and was about as often too wide as too narrow.", "r²SCAN+U can choose the wrong magnetic order, or give one to a crystal that really has none."], "caution": "Some of these results are doubtful; see the notes after them.", "values": {"refractive_index_at_long_wavelengths": 2.26, "electronic_permittivity": 5.11, "refractive_index_at_589_nm": 2.38, "refractive_index_at_589_nm_by_polarisation": {"along b": 2.36, "at 48° from a": 2.36, "at 12° from c": 2.41}, "birefringence_at_long_wavelengths": 0.055, "birefringence_at_589_nm": 0.048, "abbe_number": null, "onset_of_direct_absorption_at_1_per_μm_eV": 2.54, "onset_above_band_gap_eV": 0.18, "onset_of_direct_absorption_at_10_per_μm_eV": 3.2, "direct_absorption_at_589_nm_per_μm": 0, "efficiency_of_an_ideal_solar_cell_0.5_μm_thick_by_direct_absorption_percent": 10.3}, "structure": {"cell": {"a": 5.472, "b": 5.54, "c": 9.368, "beta": 125.65}, "sites": [["Ca", "2a", 0, 0.2072, 0], ["La", "2a", 0.4787, 0.2789, 0.4996], ["Fe", "2a", 0.2374, 0.251, 0.7507], ["V", "2a", 0.7361, 0.2498, 0.2486], ["O", "2a", 0.0558, 0.033, 0.2877], ["O", "2a", 0.4122, 0.4581, 0.2092], ["O", "2a", 0.486, 0.0302, 0.7132], ["O", "2a", 0.5791, 0.2627, 0.0114], ["O", "2a", 0.9118, 0.2327, 0.4902], ["O", "2a", 0.9905, 0.4652, 0.793]], "relaxed_in": "r²SCAN+U (U = 2.5 eV on Fe and 1 eV on V)", "starting_structure": "a calculated one from the Materials Project"}, "ground_state": {"method": "r²SCAN+U", "program": "dft", "energy_above_hull_meV_per_atom": 18, "magnetic_order": "antiferromagnetic"}, "notes_on_the_results": {"notes": ["Every transition is moved up by 1.40 eV, which makes the least direct gap 2.38 eV, as in HSE06. The band gap in HSE06 is 2.36 eV, and without phonons nothing is absorbed between the two.", "The transition across r²SCAN+U's least direct gap, at the zone-boundary point k = (0.5, 0.5, −0.5), is forbidden or nearly so: its Kane energy 2|p|²/m is under 0.01 eV. The first transition at that point whose mean Kane energy is 1 eV or more lies 2.27 eV higher.", "Some polarisation reaches 1 per μm at 2.50 eV, and at 3.60 eV all of them do, a spread of 1.11 eV. The first polarisation lies along a and the last at 49° from c, 78° apart.", "Up to 9 eV, the mean ε₂, smoothed, has peaks of 1.9 at 3.3 eV, 5.7 at 5.4 eV and 4.4 at 7.5 eV.", "The mean index rises by 0.1474 from 656 to 486 nm, for an Abbe number of 9.4, which doesn't count, since the crystal absorbs at or near those wavelengths.", "Sunlight (AM1.5G) offers 8.1 mA/cm² above the band gap of 2.36 eV, of which a film 500 nm thick on a mirror, with no reflection at its front, absorbs 5.5. With only the radiative loss of a perfect absorber with that gap, a film's efficiency would be 10.3%. That is as uncertain as the absorption near the edge.", "The shift exceeds the gap that it corrects, so the strength of the absorption near the edge is uncertain. Where that absorption is strong, the index is uncertain too, even at long wavelengths. In a magnet one shift for all transitions is crude, and those within an ion's own shell, which colour many such crystals, are missing. r²SCAN+U misplaces the f levels of La, so the transitions from or to them are unreliable.", "The remaining notes are on the crystal's structure and ground state.", "One compound that might be among its lowest competing phases, Ca₃Fe₂V₃O₁₂ (structure by analogy, space group Ia-3d, with 80 atoms in its primitive cell), went uncalculated, so the energy above the hull may be too low.", "The lowest calculated mixture of competing phases rests on the fitted energy of Fe, with which that metal's compounds are usually off by 0.1 eV for each of its atoms, and seldom by over 0.3. Alloys and other metal-rich compounds of Fe are left out in r²SCAN+U, and one of them might lower the mixture."]}, "run_times": {"this_property": ["HSE06 single point with band energies (20 atoms, 36 k-points, bands at 6 k-points, spin-polarised): 1.9 min on 16 vCPUs (AMD EPYC).", "r²SCAN+U single point with independent-particle optics, 2 runs (20 atoms, 200 k-points, spin-polarised): 3.2 min (1 k-point for the optics, 80 empty bands) and 46 min (108 empty bands) on 16 vCPUs (AMD EPYC).", "Together these used 14 vCPU-hours."]}}